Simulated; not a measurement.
{"formula": "Rb2Mg(CO3)2", "space_group": "R-3m", "property": "refractive index and optical absorption", "method": {"name": "r²SCAN by independent particles, moved to HSE06's gap, without excitons, local fields, phonons or spin–orbit coupling", "program": "dft", "known_error": "In our tests on 54 crystals with direct gaps over 1.2 eV, it missed the refractive index measured below the gap by 3% on average, while Abbe numbers were about a quarter too high, and absorption near the edge was often only half the measured."}, "notes": ["Local fields, which are strong in a molecule or a molecular ion, would lower the index most along its bonds, and can halve the birefringence, though they hardly changed a carbonate's.", "The onsets share the error of HSE06's gap. In our tests on 19 crystals other than halides to which it gave over 6 eV, HSE06 missed the measured gap, mostly an edge of absorption, by 0.65 eV on average, and was usually too narrow.", "The remaining notes are on the crystal's structure and ground state.", "The gap in r²SCAN is typically 20 to 30% too narrow, by our tests."], "structure": {"cell": {"a": 5.227, "c": 18.294}, "sites": [["Rb", "6c", 0, 0, 0.2095], ["Mg", "3a", 0, 0, 0], ["C", "6c", 0, 0, 0.3982], ["O", "18h", 0.1425, 0.8575, 0.6003]], "relaxed_in": "r²SCAN", "starting_structure": "a calculated one, made by putting other elements into a structure from the Materials Project or the Crystallography Open Database and relaxing it with the learned potential PET-OMat"}, "values": {"refractive_index_at_long_wavelengths": 1.6, "electronic_permittivity": 2.57, "refractive_index_at_589_nm": 1.61, "refractive_index_at_589_nm_by_polarisation": {"across c": 1.66, "along c": 1.51}, "birefringence_at_long_wavelengths": 0.141, "birefringence_at_589_nm": 0.149, "abbe_number": 73, "onset_of_direct_absorption_at_1_per_μm_eV": 7.53, "onset_above_band_gap_eV": 1.22, "onset_of_direct_absorption_at_10_per_μm_eV": 8.18, "direct_absorption_at_589_nm_per_μm": 0, "efficiency_of_an_ideal_solar_cell_0.5_μm_thick_by_direct_absorption_percent": 0.0}, "ground_state": {"method": "r²SCAN", "program": "dft", "energy_above_hull_meV_per_atom": 11, "magnetic_order": "none"}, "notes_on_the_results": {"notes": ["Every transition is moved up by 1.28 eV, which makes the least direct gap 6.31 eV, as in HSE06. That is also its band gap.", "The transition across r²SCAN's least direct gap, at Γ, is forbidden or nearly so: its Kane energy 2|p|²/m is under 0.01 eV. The first transition at that point whose mean Kane energy is 1 eV or more lies 1.84 eV higher.", "Direct absorption that is under 1 per μm, but can still matter in a thick piece, begins at the least direct gap of 6.31 eV.", "Some polarisation reaches 1 per μm at 7.45 eV, and at 8.49 eV all of them do, a spread of 1.04 eV. By axis, it is first reached at 7.45 eV across c and 8.49 eV along c.", "Up to 13 eV, the mean ε₂, smoothed by 0.1 eV, has peaks of 4.4 at 8.9 eV, 1.3 at 10.9 eV and 2.3 at 12.1 eV."]}, "run_times": {"this_property": ["HSE06 single point with band energies (11 atoms, 36 k-points, bands at 2 k-points): 13 s on 16 vCPUs (Intel Xeon).", "r²SCAN single point with independent-particle optics (11 atoms, 128 k-points, 69 bands, k·p interpolation between the k-points): 23 s on 4 vCPUs (Intel Xeon).", "r²SCAN single point with independent-particle optics (11 atoms, 128 k-points, 1 k-point for the optics, 21 empty bands): 9 s on 4 vCPUs (Intel Xeon).", "Together these used 5.6 vCPU-minutes."]}}